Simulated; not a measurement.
{"formula": "B3N3Cl6", "space_group": "R3", "property": "spin–orbit splittings at the band edges", "method": {"name": "r²SCAN with spin–orbit coupling", "program": "dft", "known_error": "In our tests on 11 semiconductors with no atom heavier than tellurium, r²SCAN's split-off energies were typically 5% under the measured ones (in Carrier and Wei, arXiv:cond-mat/0403409), while its gaps are usually too narrow, and its spin splittings have had only one test against measurement (Sakano et al., arXiv:1205.3005)."}, "notes": ["The bands, and so the gap, were made self-consistent with spin–orbit coupling, with no atom moved.", "Coordinates of k are in the reciprocal axes of the conventional cell.", "The remaining notes are on the crystal's structure and ground state.", "In a crystal of molecules, the gap in r²SCAN+rVV10 was typically 35 to 45% narrower than by G₀W₀ in our tests."], "structure": {"cell": {"a": 8.767, "c": 9.835}, "sites": [["B", "9b", 0.0657, 0.8755, 0], ["N", "9b", 0.1821, 0.063, 0.9993], ["Cl", "9b", 0.0674, 0.263, 0.6651], ["Cl", "9b", 0.1423, 0.7266, 0.0046]], "relaxed_in": "r²SCAN+rVV10", "starting_structure": "a measured one from the Crystallography Open Database"}, "values": {"r²SCAN_gap_without_the_coupling_eV": 2.93, "r²SCAN_gap_with_the_coupling_eV": 2.93, "valence_top_at": "near k = (0, 0.01, 0.1)", "conduction_bottom_at": "zone-boundary point k = (0, 1, 0.5)", "valence_spin_splitting_meV": 0, "conduction_spin_splitting_meV": 0, "conduction_spin_splitting_coefficient_α_eV_Å": "under 0.05"}, "ground_state": {"method": "r²SCAN+rVV10", "program": "dft", "energy_above_hull_meV_per_atom": 309, "magnetic_order": "none"}, "notes_on_the_results": {"notes": ["Without the coupling, neither edge is a threefold level that lies clear of the other bands, so no split-off energy is given.", "Spins at the valence edge: the band's two branches lie within 1 meV of each other. The edge lies 0.062 Å⁻¹ from Γ, where time reversal makes them meet, and 5.4 meV higher than the band there. That is more than the splitting, so the edge has been moved by something else, and no linear coefficient describes it.", "Spins at the conduction edge: the band's two branches lie within 1 meV of each other. Near the zone-boundary point k = (0, 1, 0.5) they have no splitting that is linear in k, or one with a coefficient under 0.05 eV Å.", "The remaining notes are on the crystal's structure and ground state.", "Its volume ends 6% smaller than in the measured structure from which it began. The calculation leaves out thermal and zero-point expansion."]}, "run_times": {"this_property": ["r²SCAN single point, 2 runs (12 atoms): 11 s (54 k-points) and 15 s (196 k-points) on 4 vCPUs (Intel Xeon).", "r²SCAN single point with band energies, 3 runs (12 atoms, 54 k-points): from 9 s (bands at 7 k-points) to 25 s (bands at 62 k-points) on 4 vCPUs (Intel Xeon), summing to 44 s.", "r²SCAN+SOC single point with band energies (12 atoms, 54 k-points, with a search for the band edges over many further k-points): 17 s on 16 vCPUs (Intel Xeon).", "Together these used 9.2 vCPU-minutes."]}}